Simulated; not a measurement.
{"formula": "FePO4·H2O", "space_group": "C2/c", "property": "band gap and magnetic moments under pressure", "method": {"name": "r²SCAN+U (U = 2.5 eV on Fe), from cells of slightly less and more volume with the shape and atoms relaxed, at 0 K", "program": "dft", "known_error": "In our tests of r²SCAN on nine mostly stiff crystals without moments, the gap's dE/d ln V was on average 1.0 eV from the measured one and its dE/dP 7 meV per GPa, though a soft crystal's error per GPa can be many times that, and those tests say nothing of a magnet's slopes."}, "notes": ["The remaining notes are on the crystal's structure and ground state.", "In our tests on oxides, the gap in r²SCAN with a U missed measured ones by 0.5 eV on average, and was about as often too wide as too narrow.", "r²SCAN+U can choose the wrong magnetic order, or give one to a crystal that really has none."], "structure": {"cell": {"a": 6.66, "b": 7.822, "c": 7.408, "beta": 114.51}, "sites": [["Fe", "4c", 0.25, 0.25, 0], ["H", "8f", 0.0928, 0.0395, 0.7034], ["P", "4e", 0, 0.42, 0.25], ["O", "4e", 0, 0.8857, 0.25], ["O", "8f", 0.0281, 0.3091, 0.0924], ["O", "8f", 0.2075, 0.4657, 0.8458]], "relaxed_in": "r²SCAN+U (U = 2.5 eV on Fe)", "starting_structure": "a calculated one from the Materials Project"}, "values": {"gap_slope_with_pressure_meV_per_GPa": 15.3, "gap_slope_with_log_volume_eV": -1.03, "least_direct_gap_slope_with_log_volume_eV": -1.03, "log_moment_slope_with_log_volume": 0.04, "hydrostatic_bulk_modulus_GPa": 67.3}, "ground_state": {"method": "r²SCAN+U", "program": "dft", "energy_above_hull_meV_per_atom": 0, "band_gap_eV": 2.34, "magnetic_order": "antiferromagnetic"}, "notes_on_the_results": {"notes": ["With 2% less and more volume (steps of 0.02 in ln V), and the shape and atoms relaxed, in the same magnetic order, the pressure changes by +1.41 and −1.28 GPa, which is a bulk modulus of 67.3 GPa. Each 1% of volume changes a by 0.25%, b by 0.26% and c by 0.32%, and the angles too.", "The r²SCAN+U gap changes by +20 meV when squeezed and by −21 meV when stretched, so dE/d ln V is −1.03 eV and dE/dP is 15.3 meV per GPa.", "The gap stays direct, so the least direct gap has nearly the same slope.", "The integral of the spin density's size, which is 0.54 μB per atom, changes by −0.08% when squeezed and by +0.08% when stretched, so d ln m/d ln V is 0.04."]}, "run_times": {"this_property": ["r²SCAN+U relaxation in a fixed cell, 9 runs (36 atoms, 120 k-points, spin-polarised): from 26 s (2 steps) to 55 s (6 steps) on 16 vCPUs (AMD EPYC), summing to 6.6 min.", "r²SCAN+U single point with band energies, 3 runs (36 atoms, 120 k-points, spin-polarised): from 27 s (bands at 55 k-points) to 28 s (bands at 39 k-points) on 16 vCPUs (AMD EPYC), summing to 82 s.", "Together these used 2.1 vCPU-hours."]}}